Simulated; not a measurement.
{"step": "CH3NH2* → CH2NH2* + H*", "face": "NiAl(100)", "about": "Part of a network of reactions for the thermal atomic layer deposition of NiAl on itself. The slab was cut from the crystal at rev-vdW-DF2's lattice (a = 2.881 Å), and is 8.6 Å thick, with its lowest 57% of atoms held and Al outermost. In rev-vdW-DF2 its surface energy is 26% above that of the lowest face that was tried, (110), at chemical potentials midway between those of the film's equilibria with its two neighbouring solids. In rev-vdW-DF2's tests of this slab with Cl, CO and an adatom, a finer k-mesh than the energies' moved an energy of adsorption by up to 0.02 eV (1.4%), a wider cell (where the site was the same) by 0.007 eV (0.4%), and more held layers by 0.03 eV (1.9%), where the percentages are of those energies' mean size.", "method": "Plane-wave PAW DFT in our DFT code. rev-vdW-DF2 made the structures and vibrations, from starts that learned potentials proposed, and r²SCAN+rVV10, optB88-vdW and RPBE are single points on those structures. optB88-vdW is close kin to rev-vdW-DF2, so their agreement shows little, and RPBE has no dispersion, so it binds large fragments too weakly. A star marks what is adsorbed. Each fragment is alone in its cell on a clean face, where a film that grows is crowded and rough. Energies are electronic, with no zero-point energy unless they say so. The slab is Al48Ni36, with its lowest 48 atoms held, in a cell of 1.00 nm² by 25 Å, with a dipole correction. Its k-mesh is 2×2 shifted for structures and 3×3 shifted for energies, which are extrapolated from a Gaussian smearing of 0.2 eV. Each energy had a search for lower electronic states. rev-vdW-DF2's also tested for a magnet, and the other methods have spin only where it found one. Wavenumbers are with the slab held still, so by the reduced mass the stretch of a bond to one of its atoms is too low, by up to about half where that atom is much the lighter. Reactants and products are each at their lowest found, and apart, from runs that aren't among those timed here. Free molecules and solids were relaxed in rev-vdW-DF2 too, in cells and meshes of their own, and each method has one cutoff for them and the slab. Atoms count as bonded within 1.22 times the sum of their covalent radii plus 0.1 Å, and hollows of different stacking aren't told apart.", "search": "The learned potential PET-MAD began 18 scans and 40 guesses with the bonds half made, and refined the lowest, which it also tried at 24 other places. Another learned potential climbed from 32 copies of the lowest tops. DFT tried 1 of the lowest paths, and a lower one may exist. Moves between sites and conformers are taken to be faster than the step. One calculator jumped between all these structures, which is the likely cause of any warning on its trajectory's energy.", "known_errors": ["Against 15 barriers of small molecules on Ru, Rh, Ir and NiAl, derived from measurements (three are those of functionals that match molecular beams, one of them RPBE), the mean absolute error was 0.41 eV (46% of the mean size) in rev-vdW-DF2, 0.50 (55%) in r²SCAN+rVV10, 0.35 (39%) in optB88-vdW and 0.16 (18%) in RPBE. On average rev-vdW-DF2 put the 7 from the gas 0.56 eV (77%) too low, the 5 splittings on the surface 0.29 eV (31%) too low and the 3 recombinations 0.28 eV (22%) too high. In rev-vdW-DF2, 29 differences between them of over 0.2 eV (0.87 on average) were 58% off, and 86% had the right sign. So rev-vdW-DF2 missed our pass mark (0.2 eV and 25%, with differences under 50% off and 85% right in sign). RPBE met it. Trends between faces are barely tested. No measured case had a halogen, a precursor or a large ligand, or was on Mo or a silicide.", "A random 162 steps were searched again on PET-MAD alone, about three times as hard and from another seed. In rev-vdW-DF2 its top was over 0.1 eV lower (about 14% of a typical barrier) in 24, and that much higher in 11. Only 10 of the lower ones were converged saddles that lead to the products, and those were at most 0.5 eV lower.", "As a test of the program alone, VASP made r²SCAN+rVV10 single points on the same structures for 1099 steps of smaller fragments without spin. Its barriers differed from our DFT code's by a mean 0.004 eV (0.6% of their mean size), and by at most 0.03."], "outcome": "The top is a saddle that was converged on DFT's forces, with a negative curvature along its mode. DFT relaxations from its two sides gave the structures before and after it. Those could stop at 0.05 eV/Å, so either may be a shelf and no true minimum.", "top_above_the_reactants_eV": {"rev-vdW-DF2": 1.22, "r²SCAN+rVV10": 1.24, "optB88-vdW": 1.27, "RPBE": 1.41, "range": "0.19 eV, 15% of their mean size (0.05 eV without RPBE)"}, "top_above_the_free_molecule_eV": {"rev-vdW-DF2": -0.26, "r²SCAN+rVV10": -0.36, "optB88-vdW": -0.21, "RPBE": 0.47, "range": "0.83 eV, 255% of their mean size (0.15 eV without RPBE)", "signs": "differ, but only by RPBE's"}, "reaction_energy_eV": {"rev-vdW-DF2": -0.57, "r²SCAN+rVV10": -0.64, "optB88-vdW": -0.64, "RPBE": -0.41, "range": "0.23 eV, 41% of their mean size (0.07 eV without RPBE)", "signs": "agree"}, "rates": {"about": "By transition-state theory, at kT/h over the highest in free energy of the top and the two sides, with no tunnelling, diffusion or count of equivalent paths. Where two fragments meet, a constant is per site, and is to be multiplied by both coverages. The adsorbate's atoms vibrate harmonically on a rigid slab, with imaginary modes and those under 50 cm⁻¹ raised to that, which understates the entropy of what is loosely bound.", "°C": [200, 300, 400], "forward": {"rev-vdW-DF2_zero_point_change_to_the_top_eV": -0.21, "rev-vdW-DF2_prefactor_over_the_top_at_300_°C_per_s": "8.0e+11", "log10_rate_constant_per_s": {"rev-vdW-DF2": [1.2, 3.1, 4.4], "r²SCAN+rVV10": [0.9, 2.9, 4.3], "optB88-vdW": [0.5, 2.6, 4.0], "RPBE": [-0.8, 1.4, 3.0], "range": [2.0, 1.7, 1.4], "range_without_RPBE": [0.7, 0.5, 0.4]}}, "backward": {"rev-vdW-DF2_zero_point_change_to_the_top_eV": -0.06, "rev-vdW-DF2_prefactor_over_the_top_at_300_°C_per_s": "5.0e+12", "log10_rate_constant_per_s": {"rev-vdW-DF2": [-5.8, -2.5, -0.3], "r²SCAN+rVV10": [-6.7, -3.3, -0.9], "optB88-vdW": [-7.2, -3.7, -1.2], "RPBE": [-6.1, -2.8, -0.4], "range": [1.4, 1.2, 0.9], "range_without_RPBE": [1.4, 1.2, 0.9]}}, "from_the_gas": {"about": "Of an ideal gas that is trapped at every collision, and then either leaves or takes this step, on 15 sites a nm².", "collisions_per_site_and_s_at_10_Pa": [14000.0, 13000.0, 12000.0], "log10_chance_per_collision": {"rev-vdW-DF2": [-0.8, -1.4, -1.8], "r²SCAN+rVV10": [-0.2, -0.6, -1.0], "optB88-vdW": [-1.3, -1.8, -2.1], "RPBE": [-8.5, -7.8, -7.2], "range": [8.3, 7.2, 6.2], "range_without_RPBE": [1.1, 1.2, 1.1]}}}, "in_rev-vdW-DF2": {"apart": {"CH3NH2*": "N to 1 Al", "CH2NH2*": "C to 1 Al; N to 1 Al", "H*": "H to 1 Al"}, "along_the_path": {"before": {"eV_against_the_top_on_the_structures_mesh": -1.26, "parting_C1–H2_Å": 1.1, "bonded": "N to 1 Al"}, "top": {"eV_against_the_top_on_the_structures_mesh": 0.0, "parting_C1–H2_Å": 1.47, "bonded": "C to 1 Al; H to 1 Al; N to 1 Al"}, "after": {"eV_against_the_top_on_the_structures_mesh": -1.73, "parting_C1–H2_Å": 3.14, "bonded": "C to 1 Al; H to 1 Al; N to 1 Al"}}, "at_the_top": {"bonds_to_the_slab_Å": {"C1–Al(s)": [2.27], "H2–Al(s)": [1.95], "N5–Al(s)": [2.06]}, "own_bonds_Å": {"C1–H3": 1.11, "C1–H4": 1.1, "C1–N5": 1.49, "N5–H6": 1.03, "N5–H7": 1.03}, "bader_charge_e": -0.8, "bader_charges_e": {"C1": -0.12, "H2": -0.29, "H3": 0.03, "H4": 0.04, "N5": -1.21, "H6": 0.38, "H7": 0.36}, "work_function_eV": {"clean": 4.22, "with_it": 3.52}, "largest_move_of_a_slab_atom_Å": 0.12, "wavenumbers_cm-1": "1334i 137 173 222 320 386 561 613 844 946 996 1028 1107 1239 1251 1402 1520 2792 2984 3206 3353", "structure_Å": "C1 0.00 0.00 2.06; H2 -1.03 -0.79 1.38; H3 0.42 1.03 2.01; H4 -0.54 -0.09 3.02; N5 1.14 -0.95 1.95; H6 1.89 -0.73 2.62; H7 0.80 -1.90 2.18; Al(s) -0.66 0.47 -0.06; Al(s) 1.78 -1.07 -0.01"}}, "notes": ["No barrier was sought between the gas and its adsorbed state."], "run_times": ["a search for a fragment's poses with the learned potential PET-MAD (91 atoms): 300 s on 16 vCPUs (AMD EPYC).", "a search for a step's saddles with the learned potential PET-MAD (91 atoms): 1,266 s on 16 vCPUs (AMD EPYC).", "rev-vdW-DF2 search for a saddle and its ends in our DFT code, with the learned potential PET-MAD choosing the steps (91 atoms): 717 s on 16 vCPUs (Intel Xeon).", "rev-vdW-DF2 relaxation of a slab in our DFT code (84 atoms): 53 s on 16 vCPUs (Intel Xeon).", "rev-vdW-DF2 single point on a slab in our DFT code, with a search for lower electronic states, 3 runs (84 to 91 atoms): 25 to 1,648 s each on 16 vCPUs (AMD EPYC, Intel Xeon).", "r²SCAN+rVV10 single point on a slab in our DFT code, with a search for lower electronic states, 2 runs (84 to 91 atoms): 118 to 214 s each on 16 vCPUs (AMD EPYC, Intel Xeon).", "optB88-vdW single point on a slab in our DFT code, with a search for lower electronic states, 2 runs (84 to 91 atoms): 37 s each on 16 vCPUs (AMD EPYC).", "RPBE single point on a slab in our DFT code, with a search for lower electronic states, 2 runs (84 to 91 atoms): 52 to 58 s each on 16 vCPUs (AMD EPYC, Intel Xeon).", "searches for saddles and their ends with a learned potential, and not DFT (91 atoms): 19 s on one shared H100.", "rev-vdW-DF2 force constants of an adsorbate by finite differences in our DFT code, 2 runs (91 atoms): 223 to 331 s each on 16 vCPUs (AMD EPYC, Intel Xeon)."]}